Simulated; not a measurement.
{"formula": "CuGaF5", "space_group": "Immm", "property": "Bader charges", "method": {"name": "r²SCAN+U (U = 3 eV on Cu), with Bader's analysis of the density", "program": "our DFT code", "known_error": "In our tests on over 100 crystals, our DFT code's and VASP's mean charges of an element differed by 0.01 e in the median, and by about 0.3 e at most, in perchlorates, where our DFT code's match a calculation with all the electrons."}, "notes": ["A Bader charge is not an oxidation state: in a salt it's usually smaller, and in an alloy it also counts how the atoms share the space.", "Our own script averages the atoms' charges, and gives any maximum of the density on a bond between two like atoms of a non-metal or metalloid to those atoms.", "The remaining notes are on the crystal's structure and ground state.", "In our tests on five chlorides and bromides, the gap in r²SCAN with a U was up to 1.5 eV too narrow. We have tested no fluoride, whose gap may be several eV too narrow.", "r²SCAN+U can choose the wrong magnetic order, or give one to a crystal that really has none."], "values": {"mean_charges_e": {"Cu": 1.5, "Ga": 2.25, "F": -0.75}, "mean_basin_volumes_Å3": {"Cu": 9.7, "Ga": 6.2, "F": 14.0}}, "structure": {"cell": {"a": 3.695, "b": 6.224, "c": 7.463}, "sites": [["Cu", "2a", 0, 0, 0], ["Ga", "2c", 0.5, 0.5, 0], ["F", "2d", 0.5, 0, 0.5], ["F", "4h", 0, 0.301, 0.5], ["F", "4i", 0, 0, 0.2463]], "relaxed_in": "r²SCAN+U (U = 3 eV on Cu)", "starting_structure": "a calculated one from the Alexandria database"}, "ground_state": {"method": "r²SCAN+U", "program": "our DFT code", "energy_above_hull_meV_per_atom": 54, "magnetic_order": "antiferromagnetic"}, "run_times": {"this_property": ["Our DFT code, r²SCAN+U single point with Bader charges (14 atoms, 250 k-points, spin-polarised): 23 s on 16 vCPUs (AMD EPYC)."]}}